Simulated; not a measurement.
{"layers_of": "CH3O", "formula": "CH3O", "series": "Only the coverage changes.", "face": "tetragonal WSi₂(112)", "about": "Part of a network of reactions for the thermal atomic layer deposition of WSi2 on itself. The slab was cut from the crystal at rev-vdW-DF2's lattice (a = 3.226, c = 7.858 Å), and is 8.4 Å thick, with its lowest 57% of atoms held and Si outermost. In rev-vdW-DF2 it had the lowest surface energy of 19 endings of 9 low-index faces that aren't polar, each in its smallest cell, at chemical potentials midway between those of the film's equilibria with its two neighbouring solids. In rev-vdW-DF2's tests of this slab with Cl, CO and an adatom, a finer k-mesh than the energies' moved an energy of adsorption by up to 0.005 eV (0.3%), a wider cell (where the site was the same) by 0.04 eV (2.4%), and more held layers by 0.09 eV (5.5%), where the percentages are of those energies' mean size. Its outer atoms shift off their symmetric places, in patterns that lie within 0.02 eV a cell of one another. The film is taken to be this form of the crystal, though it may grow in another, or be amorphous.", "method": "Plane-wave PAW DFT in our DFT code. rev-vdW-DF2 made the structures and vibrations, from starts that learned potentials proposed, and r²SCAN+rVV10, optB88-vdW and RPBE are single points on those structures. optB88-vdW is close kin to rev-vdW-DF2, so their agreement shows little. RPBE has no dispersion, so it binds large fragments too weakly, to the slab and to each other. A star marks what is adsorbed. Energies are electronic, with no zero-point energy unless they say so. PET-MAD ran with D3 dispersion. The slab is W24Si60, with its lowest 48 atoms held, in a cell of 1.24 nm² by 25 Å, with a dipole correction. Its k-mesh is 2×2 shifted for structures and 3×3 for energies, which are extrapolated from a Gaussian smearing of 0.2 eV. Each energy had a search for lower electronic states. rev-vdW-DF2's also tested for a magnet, and the other methods have spin only where it found one. Each layer is the lowest that was found with every copy whole and touching the slab, and with no atom of the slab over about 1.8 Å from its site. It has to repeat with the cell, so an order that doesn't fit is missed. Copies may not come within bonding distance, of about 1.25 single bonds, except by metal, Si or B atoms, or as bare P. Nothing here tests a layer against breaking up, or against a compound of the film.", "known_errors": ["Against 9 binding energies of H, O and small molecules on Ru, Rh and Ir, derived from measurements, the mean absolute error was 0.33 eV (29% of the mean size) in rev-vdW-DF2, 0.49 (43%) in r²SCAN+rVV10, 0.33 (29%) in optB88-vdW and 0.29 (25%) in RPBE. In rev-vdW-DF2, all of them were too strong. RPBE's error is mostly that of NH₃ and two alkanes, which it binds too weakly or not at all. In rev-vdW-DF2, 7 differences between them of over 0.2 eV (0.61 on average) were 25% off, and 100% had the right sign. So rev-vdW-DF2 missed our pass mark (0.2 eV and 25%, with differences under 50% off and 85% right in sign). Trends between faces are barely tested. No measured case had a halogen, a precursor or a large ligand, or was on Mo or a compound.", "Against the 7 densest layers seen in vacuum on Ru and Rh, the mean absolute error was 0.10 of a layer (17% of the mean size) in rev-vdW-DF2, 0.14 (23%) in r²SCAN+rVV10, 0.10 (17%) in optB88-vdW and 0.08 (14%) in RPBE. Ours end where one more molecule binds by under 30 kT, partly at assumed temperatures, and Cl's and Br's were 56% and 31% too dense in rev-vdW-DF2, though slow sticking may limit the measured ones. Against 2 measured falls of binding with coverage on Ru, the mean absolute error was 0.18 eV (41% of the mean size) in rev-vdW-DF2, 0.15 (34%) in r²SCAN+rVV10, 0.18 (40%) in optB88-vdW and 0.07 (16%) in RPBE. So rev-vdW-DF2 met our pass mark (20% in the layers, and 0.2 eV and 50% in the falls). No measured case was of a large ligand, or on Mo or a compound.", "For 42 random fragments and faces, a search twice as long from another seed differed by 0.010 eV a copy on average over 216 counts (4% of their mean change with coverage), and 0.24 at worst, where no atom of the slab had moved by over 0.8 Å. Where one had, it was 0.037 eV a copy on average over 69 counts (11% of their mean change with coverage), and 0.23 at worst.", "In 54 random cases with no spin in the narrower cells, VASP's r²SCAN+rVV10 gave the changes in a copy's mean energy with coverage within 0.011 eV of this program's on average (2.4% of their mean size), and 0.05 eV at worst."], "search": "At each count the learned potential PET-MAD began 64 to 128 relaxations, of ordered and random arrangements and of changes to the lowest. Another learned potential also ranked the lowest, with short anneals. DFT relaxed up to 5 of each count, and a lower one may exist.", "reaction": "CH4(g) + H2O(g) → CH3O* + 1.5 H2(g)", "how_to_read": "A further copy's energy is the mean for those added since the row before. Structures have z from the clean slab's highest atom, and leave out H. Distances between copies leave out H. Only the last listed copy vibrates, with everything else still, and it needn't be a typical one.", "clean_face_in_rev-vdW-DF2": {"sides_Å": [[12.88, 0.0], [-3.26, 9.66]], "repeats_of_its_smallest_cell": 6, "work_function_eV": 4.63, "highest_atoms_Å": "Si 4.67 4.68 -1.62; Si 7.90 1.46 -1.62; Si 11.11 4.68 -1.62; Si 1.46 1.46 -1.62; Si 1.44 7.89 -1.62; Si 7.88 7.90 -1.62; W 7.12 3.92 -1.21; W 10.36 0.70 -1.21; W 0.68 3.92 -1.21; W 3.92 0.70 -1.21; W 3.89 7.14 -1.21; W 10.33 7.14 -1.21; Si 6.29 6.27 -0.50; Si 9.53 3.05 -0.50; Si -0.15 6.27 -0.50; Si 3.09 3.05 -0.50; Si 3.06 9.49 -0.50; Si 9.50 9.49 -0.50; Si 5.70 2.22 0.00; Si 5.67 8.66 0.00; Si 12.14 2.22 0.00; Si -0.76 8.66 0.00; Si 2.47 5.44 0.00; Si 8.91 5.44 0.00"}, "layers": [{"copies": 1, "per_nm²": 0.8, "each_further_copy_eV": {"rev-vdW-DF2": -0.39, "r²SCAN+rVV10": -0.41, "optB88-vdW": -0.49, "RPBE": 0.15, "range": "0.64 eV, 178% of their mean size (0.10 eV without RPBE)", "signs": "differ, but only by RPBE's"}, "in_rev-vdW-DF2": {"copies_by_their_bonds": {"O to 1 Si": 1}, "bonds_to_the_slab_Å": {"O–Si": "1.66"}, "mean_bader_charge_e": -0.81, "work_function_eV": 4.46, "largest_move_of_a_slab_atom_Å": 0.12, "the_last_copy's_wavenumbers_cm-1": "53 101 106 168 258 554 1034 1131 1150 1422 1434 1439 2901 2961 3018", "structure_Å": "C 4.89 7.87 2.60; O 5.63 8.76 1.76"}}, {"copies": 3, "per_nm²": 2.4, "each_further_copy_eV": {"rev-vdW-DF2": -0.36, "r²SCAN+rVV10": -0.35, "optB88-vdW": -0.48, "RPBE": 0.23, "range": "0.71 eV, 200% of their mean size (0.13 eV without RPBE)", "signs": "differ, but only by RPBE's"}, "mean_of_all_copies_eV": {"rev-vdW-DF2": -0.37, "r²SCAN+rVV10": -0.37, "optB88-vdW": -0.48, "RPBE": 0.21}, "in_rev-vdW-DF2": {"copies_by_their_bonds": {"O to 1 Si": 3}, "bonds_to_the_slab_Å": {"O–Si": "1.66"}, "to_the_nearest_other_copy_Å": "3.46", "mean_bader_charge_e": -0.81, "work_function_eV": 4.27, "largest_move_of_a_slab_atom_Å": 0.16, "the_last_copy's_wavenumbers_cm-1": "53 94 105 173 266 552 1025 1124 1149 1419 1432 1438 2910 2974 3014", "structure_Å": "C 8.02 4.68 2.57; O 8.82 5.55 1.77; C -1.65 7.90 2.57; O -0.85 8.76 1.77; C 4.82 1.46 2.58; O 5.62 2.33 1.77"}}, {"copies": 6, "per_nm²": 4.8, "each_further_copy_eV": {"rev-vdW-DF2": -0.36, "r²SCAN+rVV10": -0.33, "optB88-vdW": -0.5, "RPBE": 0.24, "range": "0.74 eV, 207% of their mean size (0.17 eV without RPBE)", "signs": "differ, but only by RPBE's"}, "mean_of_all_copies_eV": {"rev-vdW-DF2": -0.37, "r²SCAN+rVV10": -0.35, "optB88-vdW": -0.49, "RPBE": 0.23}, "in_rev-vdW-DF2": {"copies_by_their_bonds": {"O to 1 Si": 6}, "bonds_to_the_slab_Å": {"O–Si": "1.66"}, "to_the_nearest_other_copy_Å": "3.45 to 3.46", "mean_bader_charge_e": -0.81, "work_function_eV": 4.1, "largest_move_of_a_slab_atom_Å": 0.22, "the_last_copy's_wavenumbers_cm-1": "68 94 112 172 266 549 1024 1123 1149 1419 1431 1436 2908 2967 3008", "structure_Å": "C 7.94 4.73 2.57; O 8.77 5.57 1.77; C -1.73 7.94 2.57; O -0.90 8.79 1.77; C 1.50 4.73 2.57; O 2.33 5.57 1.77; C 11.17 1.51 2.57; O 12.00 2.35 1.77; C 4.70 7.95 2.57; O 5.53 8.79 1.77; C 4.73 1.51 2.57; O 5.56 2.35 1.77"}}, {"copies": 7, "per_nm²": 5.6, "mean_of_all_copies_eV": {"rev-vdW-DF2": -0.25, "r²SCAN+rVV10": -0.25, "optB88-vdW": -0.38, "RPBE": 0.43}, "in_rev-vdW-DF2": {"copies_by_their_bonds": {"O to 1 Si": 6, "O to 1 Si and 1 W": 1}, "bonds_to_the_slab_Å": {"O–Si": "1.66 to 1.73", "O–W": "2.29"}, "to_the_nearest_other_copy_Å": "2.58 to 3.49", "mean_bader_charge_e": -0.81, "work_function_eV": 3.88, "largest_move_of_a_slab_atom_Å": 0.96, "the_last_copy_is_bonded": "O to 1 Si and 1 W", "the_last_copy's_wavenumbers_cm-1": "121 185 229 268 346 545 928 1131 1169 1412 1439 1455 2931 3030 3065", "structure_Å": "C 11.52 3.36 2.53; O 11.91 2.22 1.76; C -1.67 7.95 2.58; O -0.87 8.81 1.76; C 2.03 3.13 2.72; O 1.89 4.45 2.19; C 5.28 1.18 2.61; O 5.76 2.24 1.78; C 7.78 4.96 2.58; O 8.75 5.63 1.76; C 9.37 0.03 2.62; O 8.83 -0.98 1.76; C 2.71 7.15 1.86; O 2.95 6.28 0.71"}}, {"copies": 8, "per_nm²": 6.4, "mean_of_all_copies_eV": {"rev-vdW-DF2": -0.19, "r²SCAN+rVV10": -0.2, "optB88-vdW": -0.33, "RPBE": 0.54}, "in_rev-vdW-DF2": {"copies_by_their_bonds": {"O to 1 Si": 6, "O to 1 Si and 1 W": 1, "O to 2 Si": 1}, "bonds_to_the_slab_Å": {"O–Si": "1.66 to 1.84", "O–W": "2.33"}, "to_the_nearest_other_copy_Å": "2.54 to 3.51", "mean_bader_charge_e": -0.82, "work_function_eV": 3.69, "largest_move_of_a_slab_atom_Å": 1.09, "the_last_copy_is_bonded": "O to 2 Si", "the_last_copy's_wavenumbers_cm-1": "98 139 241 244 363 508 923 1116 1152 1403 1422 1430 2981 3067 3093", "structure_Å": "C 11.44 3.29 2.61; O 11.89 2.22 1.78; C -2.38 8.90 2.56; O -1.27 9.31 1.75; C 2.12 3.09 2.67; O 1.72 4.39 2.25; C 5.28 1.22 2.61; O 5.69 2.30 1.77; C 7.83 4.95 2.63; O 8.75 5.66 1.80; C 9.66 -0.33 2.64; O 8.64 -0.82 1.77; C 4.13 5.85 1.82; O 3.17 6.07 0.75; C 0.86 7.31 2.14; O 0.64 6.36 1.06"}}, {"copies": 9, "per_nm²": 7.2, "mean_of_all_copies_eV": {"rev-vdW-DF2": -0.1, "r²SCAN+rVV10": -0.12, "optB88-vdW": -0.24, "RPBE": 0.69}, "in_rev-vdW-DF2": {"copies_by_their_bonds": {"O to 1 Si": 6, "O to 1 Si and 1 W": 2, "O to 2 Si": 1}, "bonds_to_the_slab_Å": {"O–Si": "1.66 to 1.85", "O–W": "2.29 to 2.31"}, "to_the_nearest_other_copy_Å": "2.54 to 3.27", "mean_bader_charge_e": -0.82, "work_function_eV": 3.5, "largest_move_of_a_slab_atom_Å": 1.09, "the_last_copy_is_bonded": "O to 1 Si", "the_last_copy's_wavenumbers_cm-1": "93 144 186 197 250 524 1018 1139 1155 1419 1441 1448 2899 2958 2989", "structure_Å": "C 7.33 9.11 1.81; O 6.39 9.27 0.72; C 8.36 4.45 2.58; O 8.75 5.55 1.77; C 7.49 0.95 2.06; O 7.15 -0.04 1.04; C 1.14 5.48 2.67; O 2.21 5.81 1.79; C -2.06 7.26 3.09; O -2.01 8.38 2.21; C 3.97 2.90 2.57; O 5.15 2.94 1.78; C 0.65 9.23 1.85; O -0.23 9.48 0.73; C 5.30 6.35 2.70; O 4.93 7.65 2.26; C 0.07 2.20 2.55; O -1.11 2.48 1.79"}}, {"copies": 10, "per_nm²": 8.0, "mean_of_all_copies_eV": {"rev-vdW-DF2": -0.04, "r²SCAN+rVV10": -0.05, "optB88-vdW": -0.19, "RPBE": 0.78}, "in_rev-vdW-DF2": {"copies_by_their_bonds": {"O to 1 Si": 7, "O to 1 Si and 1 W": 2, "O to 2 Si": 1}, "bonds_to_the_slab_Å": {"O–Si": "1.67 to 1.86", "O–W": "2.28 to 2.36"}, "to_the_nearest_other_copy_Å": "2.54 to 3.18", "mean_bader_charge_e": -0.82, "work_function_eV": 3.52, "largest_move_of_a_slab_atom_Å": 1.35, "the_last_copy_is_bonded": "O to 1 Si", "the_last_copy's_wavenumbers_cm-1": "118 168 187 202 274 494 1027 1135 1146 1423 1426 1441 2897 2959 3018", "structure_Å": "C 10.17 6.32 1.95; O 9.40 6.09 0.75; C 2.41 3.23 2.70; O 1.82 4.45 2.25; C -0.97 3.11 2.86; O -1.16 2.22 1.77; C 6.65 9.00 2.55; O 5.46 8.83 1.75; C 0.94 7.36 2.09; O 0.65 6.36 1.08; C 5.19 1.24 2.60; O 5.54 2.36 1.80; C 6.86 5.34 3.38; O 7.14 5.72 2.05; C 8.52 2.58 2.48; O 8.95 3.86 2.02; C 4.11 5.94 1.79; O 3.16 6.12 0.70; C 0.88 -0.12 2.67; O 2.00 -0.14 1.78"}}, {"copies": 12, "per_nm²": 9.6, "mean_of_all_copies_eV": {"rev-vdW-DF2": 0.18, "r²SCAN+rVV10": 0.17, "optB88-vdW": 0.03, "RPBE": 1.08}, "in_rev-vdW-DF2": {"copies_by_their_bonds": {"O to 1 Si": 8, "O to 1 Si and 1 W": 3, "O to 2 Si": 1}, "bonds_to_the_slab_Å": {"O–Si": "1.66 to 1.87", "O–W": "2.25 to 2.45"}, "to_the_nearest_other_copy_Å": "2.49 to 3.07", "mean_bader_charge_e": -0.82, "work_function_eV": 3.22, "largest_move_of_a_slab_atom_Å": 1.43, "the_last_copy_is_bonded": "O to 1 Si and 1 W", "the_last_copy's_wavenumbers_cm-1": "217 263 324 330 388 520 984 1110 1172 1404 1445 1460 3005 3084 3116", "structure_Å": "C 1.25 7.54 1.94; O 0.87 6.58 0.91; C 11.85 2.60 3.00; O 11.71 1.99 1.73; C -2.08 9.63 2.85; O -1.13 9.46 1.81; C 2.33 3.32 2.67; O 1.80 4.54 2.19; C 8.46 2.54 2.44; O 8.96 3.80 2.01; C 6.93 5.22 3.50; O 7.03 5.51 2.12; C 4.21 5.73 1.75; O 3.29 6.06 0.69; C 4.52 8.73 3.40; O 4.22 8.61 2.03; C 7.09 9.09 1.81; O 6.29 9.61 0.72; C 5.01 1.37 2.59; O 5.48 2.46 1.79; C -0.87 5.67 3.06; O -1.20 5.23 1.76; C 9.47 6.79 2.05; O 9.19 6.15 0.79"}}, {"copies": 14, "per_nm²": 11.3, "mean_of_all_copies_eV": {"rev-vdW-DF2": 0.4, "r²SCAN+rVV10": 0.4, "optB88-vdW": 0.25, "RPBE": 1.36}, "in_rev-vdW-DF2": {"copies_by_their_bonds": {"O to 1 Si": 9, "O to 1 Si and 1 W": 5}, "bonds_to_the_slab_Å": {"O–Si": "1.67 to 1.76", "O–W": "2.15 to 2.41"}, "to_the_nearest_other_copy_Å": "2.52 to 2.90", "mean_bader_charge_e": -0.81, "work_function_eV": 2.56, "largest_move_of_a_slab_atom_Å": 1.46, "the_last_copy_is_bonded": "O to 1 Si and 1 W", "the_last_copy's_wavenumbers_cm-1": "212 263 281 360 386 521 966 1143 1161 1414 1435 1454 2917 3007 3090", "structure_Å": "C 6.24 7.73 3.44; O 5.63 7.42 2.20; C 9.68 4.52 2.95; O 9.52 5.47 1.92; C -1.68 7.85 3.69; O -1.31 7.54 2.37; C 2.20 2.78 1.65; O 2.24 3.57 0.43; C 6.06 2.26 3.04; O 5.46 2.35 1.78; C 1.48 6.32 3.41; O 1.96 6.76 2.15; C 6.84 4.90 1.68; O 7.09 5.37 0.34; C 0.40 9.58 1.98; O -0.40 9.47 0.78; C -0.36 4.96 1.49; O 0.31 5.34 0.29; C 4.15 5.03 3.46; O 3.86 5.02 2.08; C 12.30 2.13 3.09; O 11.88 2.14 1.76; C 8.82 8.78 2.24; O 9.99 9.40 1.71; C 3.48 8.91 3.44; O 3.70 9.17 2.08; C 9.12 1.11 1.81; O 9.26 0.05 0.83"}}, {"copies": 16, "per_nm²": 12.9, "mean_of_all_copies_eV": {"rev-vdW-DF2": 0.87, "r²SCAN+rVV10": 0.87, "optB88-vdW": 0.71, "RPBE": 1.91}, "in_rev-vdW-DF2": {"copies_by_their_bonds": {"O to 1 Si": 10, "O to 1 Si and 1 W": 4, "O to 2 Si and 1 W": 1, "O to 2 Si": 1}, "bonds_to_the_slab_Å": {"O–Si": "1.64 to 2.16", "O–W": "2.22 to 2.32"}, "to_the_nearest_other_copy_Å": "2.49 to 2.69", "mean_bader_charge_e": -0.82, "work_function_eV": 2.51, "largest_move_of_a_slab_atom_Å": 1.19, "the_last_copy_is_bonded": "O to 1 Si", "the_last_copy's_wavenumbers_cm-1": "240 290 305 375 482 507 1082 1135 1170 1422 1456 1482 2874 3029 3077", "structure_Å": "C 2.33 0.92 1.59; O 2.80 0.05 0.55; C 2.19 3.97 2.43; O 2.96 4.75 1.57; C 4.55 8.77 3.69; O 4.54 8.30 2.37; C -0.73 8.11 3.33; O -1.42 7.85 2.13; C 0.06 2.33 3.19; O -0.35 1.97 1.90; C 9.77 0.40 1.92; O 9.42 -0.13 0.64; C 10.10 2.77 3.44; O 10.19 3.19 2.11; C 2.04 6.78 3.68; O 1.85 6.89 2.29; C 9.20 9.13 2.93; O 8.90 8.87 1.59; C 9.77 5.65 3.07; O 9.42 5.87 1.74; C -0.34 5.17 1.55; O 0.58 5.43 0.43; C 7.13 6.92 2.53; O 6.53 7.06 1.21; C 5.11 2.15 3.13; O 4.63 2.42 1.83; C 1.93 9.37 1.42; O 2.24 10.21 0.29; C 7.59 3.07 1.98; O 8.06 2.82 0.67; C 5.02 5.26 3.14; O 5.48 4.90 1.86"}}], "denser_layers": "The search stopped once further copies bound over 3.5 eV more weakly than a lone one on PET-MAD. ", "lower_structures": ["In rev-vdW-DF2, with 16 in the cell, a start in which one of the slab's atoms left its site ended 4.17 eV a cell lower, so that layer is at best metastable."], "whether_the_methods_agree_on_further_copies": {"margin_eV": 0.05, "on_each_member's_sign": {"agree": 0, "disagree": 3}, "on_each_pair's_order": {"agree": 0, "disagree": 0, "too_close_to_tell": 3}}, "doubts": ["Some of these results are doubtful; see the notes after them."], "notes_on_the_results": {"doubts": ["With 7, 8, 9, 10, 12, 14, 16 in the cell, atoms of the slab move by up to 1.5 Å, which the listed structures don't show. So those energies include a lifting of atoms or a rebuilding of the face, which wasn't searched for itself. They can lie several eV a cell above the lowest, so no further copy's energy is listed between such a row and the next."]}, "run_times": ["a search for a fragment's layers with the learned potential PET-MAD (164 atoms): 10,299 s on 16 vCPUs (AMD EPYC).", "anneals by molecular dynamics, and relaxations with a learned potential, and not DFT, 10 runs (89 to 164 atoms): 36 to 78 s each on one shared H100.", "relaxations with a learned potential, and not DFT, 10 runs (89 to 164 atoms): 1 to 2 s each on one shared H100.", "rev-vdW-DF2 relaxation of a slab in our DFT code, 43 runs (84 to 164 atoms): 26 to 712 s each on 16 vCPUs (AMD EPYC).", "rev-vdW-DF2 single point on a slab in our DFT code, with a search for lower electronic states, 12 runs (84 to 164 atoms): 16 to 390 s each on 16 vCPUs (AMD EPYC).", "r²SCAN+rVV10 single point on a slab in our DFT code, with a search for lower electronic states, 11 runs (84 to 164 atoms): 82 to 211 s each on 16 vCPUs (AMD EPYC).", "optB88-vdW single point on a slab in our DFT code, with a search for lower electronic states, 11 runs (84 to 164 atoms): 29 to 81 s each on 16 vCPUs (AMD EPYC).", "RPBE single point on a slab in our DFT code, with a search for lower electronic states, 11 runs (84 to 164 atoms): 19 to 62 s each on 16 vCPUs (AMD EPYC).", "rev-vdW-DF2 force constants of an adsorbate by finite differences in our DFT code, 10 runs (89 to 164 atoms): 472 to 753 s each on 16 vCPUs (AMD EPYC)."]}